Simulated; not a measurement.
{"formula": "V4O3F5", "space_group": "Cm", "property": "Bader charges", "method": {"name": "r²SCAN+U (U = 1 eV on V), with Bader's analysis of the density", "program": "our DFT code", "known_error": "In our tests on over 100 crystals, our DFT code's and VASP's mean charges of an element differed by 0.01 e in the median, and by about 0.3 e at most, in perchlorates, where our DFT code's match a calculation with all the electrons."}, "notes": ["Sites are numbered by element in the order of the structure's list, and are given only where an element's atoms differ by 0.05 e or more.", "A Bader charge is not an oxidation state: in a salt it's usually smaller, and in an alloy it also counts how the atoms share the space.", "Our own script averages the atoms' charges, and gives any maximum of the density on a bond between two like atoms of a non-metal or metalloid to those atoms.", "The remaining notes are on the crystal's structure and ground state.", "In our tests on five chlorides and bromides, the gap in r²SCAN with a U was up to 1.5 eV too narrow. We have tested no fluoride, whose gap may be several eV too narrow.", "r²SCAN+U can choose the wrong magnetic order, or give one to a crystal that really has none.", "With a U, an order of the d orbitals can distort a crystal far more than it really does."], "structure": {"cell": {"a": 8.885, "b": 6.852, "c": 6.122, "beta": 133.39}, "sites": [["V", "2a", 0, 0, 0], ["V", "2a", 0.0099, 0, 0.5414], ["V", "2a", 0.4678, 0, 0.7304], ["V", "2a", 0.5029, 0, 0.2631], ["O", "2a", 0.1753, 0, 0.4373], ["O", "2a", 0.209, 0, 0.9659], ["O", "2a", 0.7957, 0, 0.5465], ["F", "2a", 0.7871, 0, 0.0548], ["F", "4b", 0.4919, 0.197, 0.0008], ["F", "4b", 0.498, 0.1965, 0.5123]], "relaxed_in": "r²SCAN+U (U = 1 eV on V)", "starting_structure": "a calculated one from the Alexandria database"}, "values": {"mean_charges_e": {"V": 1.9, "O": -1.22, "F": -0.79}, "charges_of_unlike_sites_e": {"V1": 1.83, "V2": 1.99, "V3": 1.85, "V4": 1.95}, "mean_basin_volumes_Å3": {"V": 8.6, "O": 13.4, "F": 12.2}}, "ground_state": {"method": "r²SCAN+U", "program": "our DFT code", "energy_above_hull_meV_per_atom": 39, "magnetic_order": "ferromagnetic"}, "notes_on_the_results": {"notes": ["The remaining notes are on the crystal's structure and ground state.", "The crystal's relaxation began in space group Imm2 with 12 atoms in the primitive cell, and didn't keep that symmetry."]}, "run_times": {"this_property": ["Our DFT code, r²SCAN+U single point with Bader charges (12 atoms, 294 k-points, spin-polarised): 34 s on 16 vCPUs (AMD EPYC)."]}}